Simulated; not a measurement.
{"formula": "Pb3O2(SeO3)", "space_group": "Cmc2_1", "property": "infrared spectrum", "method": {"name": "r²SCAN+rVV10, from the harmonic vibrations at Γ and the Born charges, with the response to a field in r²SCAN", "program": "dft", "known_error": "In our tests of r²SCAN on 200 measured infrared and Raman lines of 41 crystals, half of the frequencies were within 1.6% and nine in ten within 7%, soft ones worst, but no intensity was compared with a measurement."}, "notes": ["By symmetry, the optical modes are 12A2, seen in Raman spectra alone; and 14A1 + 11B1 + 14B2, seen in both Raman and infrared spectra.", "Only a few kinds of bond are examined in naming a mode's motion, so it may also stretch others.", "The lines are at their harmonic, transverse frequencies. Stability away from Γ wasn't calculated. Intensities are areas, averaged over directions and for a mole of the formula as it's written. A relative one has the largest as 100, and is null where symmetry forbids the line. Brackets give the direction of the field that is absorbed. Only the main shares of the kinetic energy are given.", "r²SCAN can greatly overstate the polar distortion of a salt of Pb or Bi, and the frequencies and the static permittivity may then be well off.", "The values leave out spin–orbit coupling.", "The remaining notes are on the crystal's structure and ground state.", "The gap in r²SCAN+rVV10 is typically 20 to 30% too narrow, by our tests.", "With spin–orbit coupling a gap in r²SCAN+rVV10 is usually too narrow, so it needn't be nearer the real one than the gap without."], "caution": "Some of these results are doubtful; see the notes after them.", "values": {"infrared_active_lines": 39, "strongest_line_cm-1": 388, "its_intensity_km_per_mol": 1096, "total_intensity_km_per_mol": 6920, "highest_polar_longitudinal_frequency_cm-1": 795, "lines": [{"frequency_cm-1": 36, "symmetry": "A2", "relative_intensity": null, "raman_active": true, "kinetic_energy": "Pb 86%"}, {"frequency_cm-1": 43, "symmetry": "B1 (∥ a)", "relative_intensity": 2, "raman_active": true, "kinetic_energy": "Pb 93%"}, {"frequency_cm-1": 43, "symmetry": "B2 (∥ b)", "relative_intensity": 0, "raman_active": true, "kinetic_energy": "Pb 95%"}, {"frequency_cm-1": 56, "symmetry": "A2", "relative_intensity": null, "raman_active": true, "kinetic_energy": "Pb 95%"}, {"frequency_cm-1": 61, "symmetry": "A1 (∥ c)", "relative_intensity": 3, "raman_active": true, "kinetic_energy": "Pb 91%"}, {"frequency_cm-1": 63, "symmetry": "A1 (∥ c)", "relative_intensity": 0, "raman_active": true, "kinetic_energy": "Pb 85%"}, {"frequency_cm-1": 75, "symmetry": "B2 (∥ b)", "relative_intensity": 0, "raman_active": true, "kinetic_energy": "Pb 99%"}, {"frequency_cm-1": 76, "symmetry": "A1 (∥ c)", "relative_intensity": 17, "raman_active": true, "kinetic_energy": "Se 39%, O 32%, Pb 29%", "motion": "shifts SeO₃ groups"}, {"frequency_cm-1": 78, "symmetry": "B1 (∥ a)", "relative_intensity": 1, "raman_active": true, "kinetic_energy": "Pb 92%"}, {"frequency_cm-1": 87, "symmetry": "A2", "relative_intensity": null, "raman_active": true, "kinetic_energy": "O 57%, Pb 35%"}, {"frequency_cm-1": 94, "symmetry": "A2", "relative_intensity": null, "raman_active": true, "kinetic_energy": "Pb 86%"}, {"frequency_cm-1": 95, "symmetry": "B1 (∥ a)", "relative_intensity": 23, "raman_active": true, "kinetic_energy": "O 45%, Se 38%, Pb 17%", "motion": "shifts SeO₃ groups"}, {"frequency_cm-1": 98, "symmetry": "A1 (∥ c)", "relative_intensity": 0, "raman_active": true, "kinetic_energy": "Pb 95%"}, {"frequency_cm-1": 101, "symmetry": "B2 (∥ b)", "relative_intensity": 3, "raman_active": true, "kinetic_energy": "Pb 56%, Se 28%, O 16%"}, {"frequency_cm-1": 105, "symmetry": "A2", "relative_intensity": null, "raman_active": true, "kinetic_energy": "O 48%, Se 29%, Pb 23%", "motion": "shifts SeO₃ groups"}, {"frequency_cm-1": 108, "symmetry": "B1 (∥ a)", "relative_intensity": 9, "raman_active": true, "kinetic_energy": "O 74%, Pb 22%", "motion": "turns SeO₃ groups"}, {"frequency_cm-1": 111, "symmetry": "B2 (∥ b)", "relative_intensity": 2, "raman_active": true, "kinetic_energy": "Se 47%, O 41%", "motion": "shifts SeO₃ groups"}, {"frequency_cm-1": 114, "symmetry": "A2", "relative_intensity": null, "raman_active": true, "kinetic_energy": "Pb 60%, O 38%"}, {"frequency_cm-1": 123, "symmetry": "B2 (∥ b)", "relative_intensity": 2, "raman_active": true, "kinetic_energy": "Pb 56%, Se 30%"}, {"frequency_cm-1": 125, "symmetry": "A1 (∥ c)", "relative_intensity": 0, "raman_active": true, "kinetic_energy": "Se 55%, O 25%, Pb 20%", "motion": "shifts SeO₃ groups"}, {"frequency_cm-1": 132, "symmetry": "B2 (∥ b)", "relative_intensity": 0, "raman_active": true, "kinetic_energy": "Pb 87%"}, {"frequency_cm-1": 145, "symmetry": "A1 (∥ c)", "relative_intensity": 0, "raman_active": true, "kinetic_energy": "Pb 65%, O 28%"}, {"frequency_cm-1": 156, "symmetry": "B1 (∥ a)", "relative_intensity": 0, "raman_active": true, "kinetic_energy": "Pb 75%, O 22%"}, {"frequency_cm-1": 160, "symmetry": "B1 (∥ a)", "relative_intensity": 6, "raman_active": true, "kinetic_energy": "O 79%", "motion": "turns SeO₃ groups"}, {"frequency_cm-1": 163, "symmetry": "A1 (∥ c)", "relative_intensity": 0, "raman_active": true, "kinetic_energy": "O 69%, Pb 26%"}, {"frequency_cm-1": 171, "symmetry": "A2", "relative_intensity": null, "raman_active": true, "kinetic_energy": "O 72%, Se 24%", "motion": "turns SeO₃ groups"}, {"frequency_cm-1": 180, "symmetry": "B2 (∥ b)", "relative_intensity": 6, "raman_active": true, "kinetic_energy": "O 84%", "motion": "turns SeO₃ groups"}, {"frequency_cm-1": 242, "symmetry": "A1 (∥ c)", "relative_intensity": 36, "raman_active": true, "kinetic_energy": "O 95%", "motion": "stretches Pb–O"}, {"frequency_cm-1": 282, "symmetry": "A2", "relative_intensity": null, "raman_active": true, "kinetic_energy": "O 95%", "motion": "stretches Pb–O"}, {"frequency_cm-1": 284, "symmetry": "B1 (∥ a)", "relative_intensity": 9, "raman_active": true, "kinetic_energy": "O 98%", "motion": "stretches Pb–O"}, {"frequency_cm-1": 315, "symmetry": "A1 (∥ c)", "relative_intensity": 0, "raman_active": true, "kinetic_energy": "O 88%", "motion": "bends SeO₃ groups"}, {"frequency_cm-1": 318, "symmetry": "B2 (∥ b)", "relative_intensity": 1, "raman_active": true, "kinetic_energy": "O 88%", "motion": "bends SeO₃ groups"}, {"frequency_cm-1": 357, "symmetry": "B1 (∥ a)", "relative_intensity": 70, "raman_active": true, "kinetic_energy": "O 93%", "motion": "stretches Pb–O"}, {"frequency_cm-1": 362, "symmetry": "A2", "relative_intensity": null, "raman_active": true, "kinetic_energy": "O 95%", "motion": "stretches Pb–O"}, {"frequency_cm-1": 373, "symmetry": "B2 (∥ b)", "relative_intensity": 40, "raman_active": true, "kinetic_energy": "O 96%", "motion": "stretches Pb–O"}, {"frequency_cm-1": 384, "symmetry": "B1 (∥ a)", "relative_intensity": 0, "raman_active": true, "kinetic_energy": "O 91%", "motion": "bends SeO₃ groups"}, {"frequency_cm-1": 388, "symmetry": "A1 (∥ c)", "relative_intensity": 100, "raman_active": true, "kinetic_energy": "O 95%", "motion": "stretches Pb–O"}, {"frequency_cm-1": 394, "symmetry": "A2", "relative_intensity": null, "raman_active": true, "kinetic_energy": "O 93%", "motion": "bends SeO₃ groups"}, {"frequency_cm-1": 415, "symmetry": "B1 (∥ a)", "relative_intensity": 40, "raman_active": true, "kinetic_energy": "O 95%", "motion": "stretches Pb–O"}, {"frequency_cm-1": 430, "symmetry": "A1 (∥ c)", "relative_intensity": 5, "raman_active": true, "kinetic_energy": "O 81%, Se 19%", "motion": "bends SeO₃ groups"}, {"frequency_cm-1": 437, "symmetry": "B2 (∥ b)", "relative_intensity": 0, "raman_active": true, "kinetic_energy": "O 80%, Se 20%", "motion": "bends SeO₃ groups"}, {"frequency_cm-1": 440, "symmetry": "B2 (∥ b)", "relative_intensity": 52, "raman_active": true, "kinetic_energy": "O 95%", "motion": "stretches Pb–O"}, {"frequency_cm-1": 460, "symmetry": "A1 (∥ c)", "relative_intensity": 0, "raman_active": true, "kinetic_energy": "O 95%", "motion": "stretches Pb–O"}, {"frequency_cm-1": 518, "symmetry": "A2", "relative_intensity": null, "raman_active": true, "kinetic_energy": "O 97%", "motion": "stretches Pb–O"}, {"frequency_cm-1": 521, "symmetry": "B2 (∥ b)", "relative_intensity": 16, "raman_active": true, "kinetic_energy": "O 98%", "motion": "stretches Pb–O"}, {"frequency_cm-1": 671, "symmetry": "A2", "relative_intensity": null, "raman_active": true, "kinetic_energy": "O 81%, Se 19%", "motion": "stretches Se–O antisymmetrically"}, {"frequency_cm-1": 702, "symmetry": "B1 (∥ a)", "relative_intensity": 87, "raman_active": true, "kinetic_energy": "O 82%, Se 18%", "motion": "stretches Se–O antisymmetrically"}, {"frequency_cm-1": 704, "symmetry": "B2 (∥ b)", "relative_intensity": 84, "raman_active": true, "kinetic_energy": "O 81%, Se 19%", "motion": "stretches Se–O antisymmetrically"}, {"frequency_cm-1": 705, "symmetry": "A1 (∥ c)", "relative_intensity": 4, "raman_active": true, "kinetic_energy": "O 82%, Se 18%", "motion": "stretches Se–O antisymmetrically"}, {"frequency_cm-1": 789, "symmetry": "B2 (∥ b)", "relative_intensity": 0, "raman_active": true, "kinetic_energy": "O 90%", "motion": "stretches Se–O symmetrically"}, {"frequency_cm-1": 789, "symmetry": "A1 (∥ c)", "relative_intensity": 10, "raman_active": true, "kinetic_energy": "O 89%", "motion": "stretches Se–O symmetrically"}]}, "structure": {"cell": {"a": 10.523, "b": 10.64, "c": 5.728}, "sites": [["Pb", "4a", 0, 0.1182, 0], ["Pb", "8b", 0.2469, 0.1146, 0.4993], ["Se", "4a", 0, 0.3721, 0.5542], ["O", "4a", 0, 0.2198, 0.4664], ["O", "8b", 0.1284, 0.4308, 0.4063], ["O", "8b", 0.134, 0.0026, 0.2364]], "relaxed_in": "r²SCAN+rVV10", "starting_structure": "a measured one from the Crystallography Open Database"}, "ground_state": {"method": "r²SCAN+rVV10", "program": "dft", "energy_above_hull_meV_per_atom": 0, "magnetic_order": "none"}, "notes_on_the_results": {"notes": ["The second strongest line, at 702 cm⁻¹, is 87% as strong as the strongest, so a small error could make them change places.", "The Born charges, as means over directions and each element's atoms, are 3.05 for Pb, 2.87 for Se and −2.40 for O. A line's dipole needn't follow from the mean Born charges, since their principal values run from 2.56 to 3.66 for Pb, from 1.35 to 3.67 for Se and from −3.87 to −1.10 for O."]}, "run_times": {"this_property": ["r²SCAN+rVV10 finite-difference Γ-point phonons with their ground state (18 atoms, 36 k-points): 2.6 min on 16 vCPUs (Intel Xeon).", "r²SCAN DFPT permittivity and Born charges with their ground state (18 atoms, 36 k-points, further k-points of its own for the field's response): 36 s on 16 vCPUs (AMD EPYC).", "Together these used 51 vCPU-minutes."]}}